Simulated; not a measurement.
{"formula": "Sr2PdCu6Si", "space_group": "R-3m", "property": "Bader charges", "method": {"name": "r²SCAN, with Bader's analysis of the density", "program": "our DFT code", "known_error": "In our tests on over 100 crystals, our DFT code's and VASP's mean charges of an element differed by 0.01 e in the median, and by about 0.3 e at most, in perchlorates, where our DFT code's match a calculation with all the electrons."}, "notes": ["A Bader charge is not an oxidation state: in a salt it's usually smaller, and in an alloy it also counts how the atoms share the space.", "Our own script averages the atoms' charges, and gives any maximum of the density on a bond between two like atoms of a non-metal or metalloid to those atoms.", "Electrons between the atoms, as in an electride, count as an atom's unless the density has a maximum there."], "values": {"mean_charges_e": {"Sr": 1.4, "Pd": -0.86, "Cu": -0.31, "Si": -0.06}, "mean_basin_volumes_Å3": {"Sr": 20.5, "Pd": 25.5, "Cu": 16.9, "Si": 17.5}}, "structure": {"cell": {"a": 6.177, "c": 16.858}, "sites": [["Sr", "6c", 0, 0, 0.2925], ["Pd", "3a", 0, 0, 0], ["Cu", "18h", 0.1312, 0.8688, 0.1248], ["Si", "3b", 0, 0, 0.5]], "relaxed_in": "r²SCAN", "starting_structure": "a calculated one from the Alexandria database"}, "ground_state": {"method": "r²SCAN", "program": "our DFT code", "energy_above_hull_meV_per_atom": 94, "magnetic_order": "none"}, "run_times": {"this_property": ["Our DFT code, r²SCAN single point with Bader charges (10 atoms, 448 k-points): 27 s on 4 vCPUs (AMD EPYC)."]}}